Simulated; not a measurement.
{"material": "amorphous SiO₂/largely crystalline HfO₂ with an oxide layer of 50% Ge and 50% Rb, at 3.6×10¹⁴ cations/cm²", "family": "thinner and thicker dipole layers between amorphous silica and largely crystalline hafnia", "design": {"dopant": "Rb", "codopant": "Ge", "share": 50, "cations": 4}, "added_cations_1e14_per_cm2": {"Ge": 1.81, "Rb": 1.81}, "method": "Learned potentials made this structure. NEP89 quenched the two films, and PET-MAD relaxed them, and then, with every mass set to 25 u, melted the middle of the stack at 5000 K, held it at 3200 K for 4.5 ps, cooled it to 1400 K in 9 ps and then to 100 K, and relaxed it. r²SCAN at 500 eV (PAW, Γ point, dipole correction) then relaxed it for up to 12 steps, towards 0.12 eV/Å. Atoms tagged 0 stayed where the potentials put them, and those tagged 2 moved as one body. The undoped stacks' and crystalline oxides' values were calculated beforehand in the DFT code, with the same PAW files. A threshold shift is the vacuum step of a blank, which is the same stack with a layer of HfO₂, less this stack's. The blank's layer has as many cations as this one. What HSE06 adds to the blank is taken from a blank with eight. No cell was tested for whether bonds still join the silica to the hafnia.", "check_against_measurements": "At this dose the method failed its check. With La, Al and Y, mean shifts from the blank were 0.165 V off, where predicting no shift gives 0.166, though the three came out in the measured order. From the stack with no layer, which wasn't the check's zero, they were 0.05 V off. The measured values were interpolated or scaled from other doses, and the other elements and quantities are unchecked at this one. No measured shift was compared for Ge. No measured shift was compared for Rb.", "limits": "There is no silicon channel, gate metal or fixed charge, and the layer was put at the interface by hand. The potentials have no explicit long-range electrostatics. PET-MAD's energies favour large dipoles more than r²SCAN's do, so it probably exaggerates differences between layers. The slab's free faces can set its gap. The melt's height is fixed by an assumed volume for each oxide, which the added thickness mostly repeats.", "note": "This is one small glass. Its step scatters from glass to glass by 0.6 to 1.2 V, depending on the layer, so only the mean of many is a prediction. A state's shares are as the DFT code divides it among the atoms, and another division would give other shares.", "zero_of_the_shifts": "The blank only adds HfO₂ to HfO₂, which should shift nothing, yet its vacuum step lies 0.21 ± 0.05 V from that of the stack with no layer, for an unknown cause. So the zero of these shifts is unsure by about that much, and those from the blank were mostly more negative than the measured ones.", "threshold_shift_of_all_cells_V": {"mean": -0.811, "standard_error": 0.086, "cells": 125, "mean_from_the_stack_with_no_layer": -0.596}, "r2SCAN": {"vacuum_step_hafnia_less_silica_eV": -0.041, "slab_gap_eV": 3.725, "highest_filled_state_shares": {"O": 0.95, "Si": 0.0, "Hf": 0.04, "Ge": 0.0, "Rb": 0.0}, "lowest_empty_state_shares": {"O": 0.45, "Si": 0.0, "Hf": 0.55, "Ge": 0.0, "Rb": 0.0}, "threshold_shift_V": -1.147, "largest_force_left_eV_per_angstrom": 0.099, "dopants": {"Ge": {"effective_coordination_number": 3.98, "oxygen_bond_angstrom": 1.738, "share_of_its_oxygens_on_Si": 0.75, "share_of_its_oxygens_on_Hf": 0.25}, "Rb": {"effective_coordination_number": 7.08, "oxygen_bond_angstrom": 3.104, "share_of_its_oxygens_on_Si": 0.81, "share_of_its_oxygens_on_Hf": 0.44}}, "Si_O_Si_bridges": 38, "oxygens_on_one_Si": 20, "O_O_bonds": 0}, "structure_from_the_learned_potentials": {"cell_angstrom": [10.5, 10.5, 28.0], "elements": "O O O O O O Si O O O O O Si Si O O Si O O Si O O Si Si O O O Si O Si Si O O O O O Si O O O Si O O Si Si Si O Si Si Si Si Si O O Si Si O O O O O Si O O Si O O O O O O O Hf O Hf Hf O Hf Hf Hf O Hf O O O O O O O Hf Hf O Hf Hf O O O O Hf O O O Hf O O O O Hf O O O O O Hf O O O Hf Hf Hf O Hf O O O Hf Hf O O O O O O O O O O Hf Hf O O O Hf O Ge O Rb O Rb O Ge O O", "tags": "110111010000111101000011111101010110011010100010111110011111100110000001211121212222122121212111212211212112111221112111122221221122122221211122111111111", "positions_angstrom": [[8.325, 2.062, 11.836], [1.521, 7.5, 14.014], [5.738, 10.232, 6.337], [8.159, 8.866, 11.63], [3.503, 1.589, 13.844], [5.816, 2.747, 11.273], [6.43, 6.566, 7.566], [2.132, 3.448, 11.974], [1.25, 0.537, 7.45], [0.655, 1.933, 5.33], [3.642, 8.702, 6.776], [6.142, 5.999, 9.087], [4.055, 1.659, 15.388], [5.178, 6.936, 10.044], [10.049, 1.36, 9.14], [6.775, 0.308, 10.549], [0.728, 7.141, 7.966], [2.23, 1.824, 9.476], [9.621, 7.134, 5.42], [8.644, 1.46, 8.305], [10.139, 5.967, 7.724], [3.02, 0.403, 5.657], [1.102, 3.893, 13.156], [9.186, 1.654, 13.157], [5.964, 9.903, 12.771], [7.088, 2.135, 16.98], [0.313, 8.976, 11.433], [7.191, 8.765, 16.341], [0.461, 9.756, 5.225], [6.665, 9.456, 11.403], [0.999, 1.764, 8.487], [4.721, 5.886, 11.155], [2.16, 6.698, 7.314], [1.006, 7.352, 9.558], [7.851, 4.063, 15.284], [4.944, 6.432, 6.851], [1.363, 0.512, 5.834], [7.7, 2.379, 9.31], [9.638, 0.058, 13.067], [7.773, 0.113, 8.079], [3.209, 0.497, 9.62], [8.379, 9.39, 5.908], [8.035, 10.112, 16.405], [7.14, 9.61, 6.965], [4.124, 10.233, 6.715], [3.674, 7.267, 7.486], [3.941, 0.822, 10.988], [10.28, 2.947, 6.315], [1.595, 8.472, 10.597], [9.547, 9.057, 12.425], [2.922, 7.78, 13.294], [8.221, 2.601, 15.849], [7.877, 7.279, 16.511], [0.056, 8.493, 7.371], [9.87, 8.713, 5.918], [7.068, 1.893, 10.772], [3.554, 9.121, 13.948], [2.278, 9.662, 9.756], [10.324, 6.015, 15.412], [4.598, 4.088, 13.354], [0.261, 5.344, 12.86], [9.252, 5.818, 6.368], [8.962, 2.128, 6.853], [5.86, 8.261, 10.651], [0.164, 6.592, 13.962], [9.746, 4.379, 5.724], [3.961, 7.389, 9.081], [6.796, 8.162, 7.629], [7.65, 5.815, 6.773], [4.055, 0.388, 8.208], [0.745, 3.134, 7.63], [2.669, 7.896, 11.686], [5.186, 6.659, 21.245], [0.308, 7.799, 17.514], [3.358, 0.413, 18.339], [7.158, 5.834, 15.226], [5.185, 2.775, 22.718], [7.043, 6.896, 18.529], [3.436, 4.071, 22.348], [3.908, 2.505, 12.161], [1.686, 2.776, 22.721], [6.937, 9.322, 22.346], [10.436, 0.293, 20.96], [6.936, 2.822, 20.764], [8.287, 1.691, 14.491], [5.188, 8.028, 22.716], [5.186, 10.468, 22.77], [1.918, 2.021, 19.078], [3.434, 2.821, 20.764], [0.915, 5.927, 17.19], [3.436, 9.322, 22.346], [0.182, 0.41, 17.927], [6.934, 4.072, 22.348], [10.365, 2.333, 18.397], [3.009, 1.164, 16.53], [4.641, 3.845, 18.728], [3.436, 0.294, 20.957], [4.574, 3.109, 15.784], [8.684, 6.658, 21.246], [10.439, 8.072, 20.76], [2.09, 9.408, 19.026], [8.463, 1.869, 19.113], [10.436, 9.319, 22.347], [0.485, 4.276, 18.372], [3.437, 5.544, 20.959], [6.77, 6.048, 13.233], [5.354, 1.104, 18.979], [1.685, 6.658, 21.244], [5.27, 0.529, 15.328], [9.653, 2.603, 16.566], [1.949, 4.245, 14.474], [8.686, 8.027, 22.717], [8.685, 10.468, 22.775], [6.48, 3.282, 18.613], [8.616, 9.708, 19.213], [1.991, 6.218, 19.117], [10.437, 2.819, 20.766], [7.329, 0.242, 18.259], [0.008, 9.166, 18.855], [2.69, 4.068, 19.024], [6.239, 8.479, 15.051], [5.187, 1.408, 21.246], [3.437, 8.071, 20.762], [1.686, 5.217, 22.772], [5.185, 5.218, 22.773], [3.618, 4.843, 15.494], [1.686, 1.408, 21.248], [8.687, 2.777, 22.721], [5.389, 5.758, 15.831], [7.144, 4.965, 17.967], [8.682, 5.218, 22.774], [6.934, 5.544, 20.959], [6.484, 8.826, 17.82], [6.939, 8.072, 20.761], [1.685, 8.026, 22.715], [6.938, 0.296, 20.958], [1.687, 10.467, 22.774], [3.342, 7.726, 18.369], [10.435, 4.072, 22.35], [4.058, 9.327, 17.479], [5.038, 6.823, 19.107], [8.784, 6.816, 19.249], [8.688, 1.409, 21.249], [10.434, 5.544, 20.96], [5.15, 5.613, 12.812], [2.559, 4.329, 17.099], [0.851, 10.16, 15.406], [3.894, 6.543, 13.688], [8.769, 4.992, 10.685], [9.594, 7.77, 13.459], [5.183, 9.658, 14.289], [10.455, 2.685, 13.259], [2.77, 6.729, 16.647]]}, "structure_after_r2SCAN": {"cell_angstrom": [10.5, 10.5, 28.0], "elements": "O O O O O O Si O O O O O Si Si O O Si O O Si O O Si Si O O O Si O Si Si O O O O O Si O O O Si O O Si Si Si O Si Si Si Si Si O O Si Si O O O O O Si O O Si O O O O O O O Hf O Hf Hf O Hf Hf Hf O Hf O O O O O O O Hf Hf O Hf Hf O O O O Hf O O O Hf O O O O Hf O O O O O Hf O O O Hf Hf Hf O Hf O O O Hf Hf O O O O O O O O O O Hf Hf O O O Hf O Ge O Rb O Rb O Ge O O", "tags": "110111010000111101000011111101010110011010100010111110011111100110000001211121212222122121212111212211212112111221112111122221221122122221211122111111111", "positions_angstrom": [[8.33, 1.945, 11.835], [1.532, 7.385, 13.971], [5.738, 10.232, 6.337], [8.178, 8.761, 11.582], [3.521, 1.43, 13.847], [5.824, 2.66, 11.282], [6.43, 6.566, 7.566], [2.132, 3.295, 11.986], [1.25, 0.537, 7.45], [0.655, 1.933, 5.33], [3.642, 8.702, 6.776], [6.142, 5.999, 9.087], [4.062, 1.477, 15.397], [5.152, 6.886, 10.057], [10.051, 1.351, 9.128], [6.778, 0.219, 10.539], [0.728, 7.141, 7.966], [2.23, 1.79, 9.475], [9.621, 7.134, 5.42], [8.644, 1.46, 8.305], [10.139, 5.967, 7.724], [3.02, 0.403, 5.657], [1.102, 3.756, 13.161], [9.188, 1.518, 13.15], [6.037, 9.827, 12.802], [7.082, 1.927, 16.944], [0.335, 8.886, 11.43], [7.222, 8.542, 16.33], [0.461, 9.756, 5.225], [6.684, 9.375, 11.409], [0.999, 1.764, 8.487], [4.711, 5.79, 11.131], [2.16, 6.698, 7.314], [1.02, 7.313, 9.549], [7.864, 3.865, 15.247], [4.944, 6.432, 6.851], [1.363, 0.512, 5.834], [7.694, 2.343, 9.325], [9.652, -0.07, 13.046], [7.773, 0.113, 8.079], [3.199, 0.453, 9.616], [8.379, 9.39, 5.908], [8.073, 9.884, 16.392], [7.14, 9.61, 6.965], [4.124, 10.233, 6.715], [3.674, 7.267, 7.486], [3.949, 0.733, 10.977], [10.28, 2.947, 6.315], [1.621, 8.418, 10.591], [9.557, 8.937, 12.399], [2.943, 7.671, 13.272], [8.214, 2.403, 15.831], [7.888, 7.051, 16.487], [0.056, 8.493, 7.371], [9.87, 8.713, 5.918], [7.07, 1.804, 10.775], [3.602, 8.993, 13.933], [2.263, 9.622, 9.734], [10.324, 5.888, 15.374], [4.59, 3.962, 13.348], [0.286, 5.213, 12.841], [9.252, 5.818, 6.368], [8.962, 2.128, 6.853], [5.837, 8.189, 10.698], [0.182, 6.467, 13.934], [9.746, 4.379, 5.724], [3.961, 7.389, 9.081], [6.796, 8.162, 7.629], [7.65, 5.815, 6.773], [4.055, 0.388, 8.208], [0.745, 3.134, 7.63], [2.706, 7.836, 11.662], [5.179, 6.44, 21.224], [0.326, 7.607, 17.513], [3.365, 0.209, 18.333], [7.195, 5.641, 15.172], [5.178, 2.556, 22.697], [7.035, 6.661, 18.505], [3.428, 3.852, 22.327], [3.914, 2.378, 12.189], [1.679, 2.556, 22.7], [6.93, 9.103, 22.325], [10.429, 0.073, 20.939], [6.928, 2.602, 20.743], [8.276, 1.501, 14.471], [5.181, 7.808, 22.695], [5.178, 10.248, 22.749], [1.918, 1.815, 19.049], [3.426, 2.601, 20.742], [0.914, 5.736, 17.183], [3.428, 9.102, 22.325], [0.158, 0.208, 17.922], [6.926, 3.852, 22.327], [10.36, 2.131, 18.382], [3.008, 0.955, 16.517], [4.645, 3.623, 18.724], [3.428, 0.074, 20.935], [4.562, 2.936, 15.781], [8.676, 6.438, 21.225], [10.432, 7.853, 20.739], [2.089, 9.206, 19.003], [8.453, 1.663, 19.084], [10.429, 9.1, 22.326], [0.479, 4.073, 18.336], [3.43, 5.325, 20.938], [6.786, 5.863, 13.176], [5.36, 0.888, 18.953], [1.678, 6.438, 21.223], [5.294, 0.368, 15.351], [9.647, 2.389, 16.546], [1.952, 4.11, 14.474], [8.679, 7.807, 22.696], [8.678, 10.249, 22.754], [6.48, 3.051, 18.592], [8.61, 9.496, 19.222], [1.993, 6.015, 19.092], [10.429, 2.6, 20.745], [7.342, 0.023, 18.245], [0.003, 8.965, 18.86], [2.695, 3.86, 19.014], [6.27, 8.293, 15.028], [5.18, 1.189, 21.224], [3.43, 7.851, 20.74], [1.678, 4.998, 22.75], [5.178, 4.998, 22.752], [3.625, 4.684, 15.507], [1.678, 1.188, 21.227], [8.68, 2.558, 22.7], [5.424, 5.575, 15.754], [7.136, 4.732, 17.936], [8.675, 4.998, 22.753], [6.927, 5.324, 20.937], [6.503, 8.599, 17.797], [6.932, 7.853, 20.74], [1.678, 7.807, 22.694], [6.931, 0.076, 20.937], [1.679, 10.248, 22.752], [3.341, 7.531, 18.362], [10.427, 3.852, 22.329], [4.091, 9.128, 17.498], [5.029, 6.609, 19.081], [8.776, 6.586, 19.219], [8.68, 1.19, 21.228], [10.426, 5.324, 20.939], [5.142, 5.48, 12.788], [2.574, 4.142, 17.097], [0.806, 10.011, 15.41], [3.904, 6.426, 13.645], [8.552, 4.996, 10.95], [9.601, 7.627, 13.404], [5.235, 9.508, 14.301], [10.446, 2.559, 13.268], [2.782, 6.535, 16.62]]}, "run_times": ["melt and quench of 2 cells with the learned potential PET-MAD, 64 runs (153 atoms): 1,929 to 5,661 s each on 4 vCPUs (AMD EPYC, Intel Xeon).", "r²SCAN relaxation, 128 runs (153 atoms): 96 to 841 s each on 16 vCPUs (AMD EPYC, Intel Xeon).", "HSE06 single point, 4 runs (153 atoms): 446 to 728 s each on 16 vCPUs (AMD EPYC, Intel Xeon)."]}